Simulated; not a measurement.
{"formula": "Y2RhPtSi4", "space_group": "Amm2", "property": "Bader charges", "method": {"name": "r²SCAN, with Bader's analysis of the density", "program": "our DFT code", "known_error": "In our tests on over 100 crystals, our DFT code's and VASP's mean charges of an element differed by 0.01 e in the median, and by about 0.3 e at most, in perchlorates, where our DFT code's match a calculation with all the electrons."}, "notes": ["Sites are numbered by element in the order of the structure's list, and are given only where an element's atoms differ by 0.05 e or more.", "A Bader charge is not an oxidation state: in a salt it's usually smaller, and in an alloy it also counts how the atoms share the space.", "Our own script averages the atoms' charges, and gives any maximum of the density on a bond between two like atoms of a non-metal or metalloid to those atoms.", "Electrons between the atoms, as in an electride, count as an atom's unless the density has a maximum there.", "The values leave out spin–orbit coupling."], "values": {"mean_charges_e": {"Y": 1.74, "Rh": -1.74, "Pt": -2.35, "Si": 0.15}, "charges_of_unlike_sites_e": {"Si1": 0.83, "Si2": -0.6, "Si3": -0.44, "Si4": 0.82}, "mean_basin_volumes_Å3": {"Y": 15.3, "Rh": 21.6, "Pt": 25.5, "Si": 16.3}}, "structure": {"cell": {"a": 4.152, "b": 4.122, "c": 16.703}, "sites": [["Y", "2a", 0, 0, 0], ["Y", "2b", 0.5, 0, 0.2091], ["Rh", "2a", 0, 0, 0.7829], ["Pt", "2b", 0.5, 0, 0.4303], ["Si", "2a", 0, 0, 0.354], ["Si", "2a", 0, 0, 0.6431], ["Si", "2b", 0.5, 0, 0.5711], ["Si", "2b", 0.5, 0, 0.8524]], "relaxed_in": "r²SCAN", "starting_structure": "a calculated one from the Open Quantum Materials Database"}, "ground_state": {"method": "r²SCAN", "program": "our DFT code", "energy_above_hull_meV_per_atom": 26, "magnetic_order": "none"}, "run_times": {"this_property": ["Our DFT code, r²SCAN single point with Bader charges (8 atoms, 576 k-points): 30 s on 4 vCPUs (AMD EPYC)."]}}